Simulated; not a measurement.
{"formula": "Y10Si3Se7", "space_group": "C2/m", "property": "relaxed structure and formation energy", "method": {"name": "r²SCAN", "program": "dft", "known_error": "On compounds other than oxides and halides in our tests, it missed measured formation enthalpies by 0.06 eV per atom and volumes by 1.6% on average. Its competing phases and elements may have used any of our builds. Put on one zero, their energies agreed within 0.13 meV per atom in nine of ten, but about one magnetic run in fifty ended in another state."}, "notes": ["A learned potential took the relaxation's first steps, and DFT finished it. No distortion of lower symmetry was looked for, except any that an order of spins or orbitals brings, so the crystal may be unstable against one.", "The hull is built from a list of measured and predicted phases of these elements, in the same method. Most of those were relaxed by a learned potential and then loosely by DFT, which in a few left the potential's cell as it was.", "In our tests the cohesive energies of 22 transition metals missed by 0.4 eV per atom on average, and a compound carries its elements' errors in proportion.", "The states at the Fermi level are averaged over about 0.1 eV.", "A label such as Y1 counts that element's sites, in the structure's order.", "The formation energy is relative to hcp Y (ferromagnetic in r²SCAN, unlike the real metal; the moments lower that metal by about 40 meV per Y atom), diamond Si and trigonal Se.", "Our list of phases has no other structure of this formula, so none was compared."], "structure": {"cell": {"a": 7.1, "b": 20.472, "c": 7.131, "beta": 109.69}, "sites": [["Y", "4i", 0.2418, 0, 0.7613], ["Y", "8j", 0.2503, 0.0996, 0.2494], ["Y", "8j", 0.2498, 0.2033, 0.735], ["Si", "2a", 0, 0, 0], ["Si", "4h", 0, 0.3023, 0.5], ["Se", "2d", 0, 0.5, 0.5], ["Se", "4g", 0, 0.2002, 0], ["Se", "4g", 0, 0.3989, 0], ["Se", "4h", 0, 0.0988, 0.5]], "relaxed_in": "r²SCAN", "before_relaxation": {"source": "a guess, made by putting other elements into another crystal's structure, and relaxing or resizing it with learned potentials", "space_group": "C2/m", "cell": {"a": 7.135, "b": 20.472, "c": 7.122, "beta": 109.61}, "sites": [["Y", "4i", 0.2429, 0, 0.7623], ["Y", "8j", 0.2493, 0.0993, 0.2483], ["Y", "8j", 0.2485, 0.2036, 0.7342], ["Si", "2a", 0, 0, 0], ["Si", "4h", 0, 0.3036, 0.5], ["Se", "2d", 0, 0.5, 0.5], ["Se", "4g", 0, 0.2003, 0], ["Se", "4g", 0, 0.3986, 0], ["Se", "4h", 0, 0.0986, 0.5]]}}, "values": {"formation_energy_eV_per_atom": -1.788, "energy_above_hull_meV_per_atom": 0, "cohesive_energy_eV_per_atom": 5.43, "band_gap_eV": 0.0, "states_at_fermi_level_per_eV_per_atom": 0.33, "unenhanced_sommerfeld_coefficient_mJ_per_K2_per_mol_of_atoms": 0.77, "density_g_per_cm3": 5.19, "volume_Å3_per_atom": 24.4, "magnetic_order": "none", "dimensions_of_bonding": 3, "is_polar": false, "nearest_neighbours_Å": {"Y–Si": 2.8, "Y–Se": 2.89}, "neighbours": {"Y1": "1 Si at 2.80 Å and 5 Se (2 at 2.89, 2 at 2.91 and 1 at 3.02 Å)", "Y2": "2 Si at 2.87 and 2.89 Å and 4 Se (1 at 2.89, 2 at 2.90 and 1 at 2.91 Å)", "Y3": "2 Si at 2.83 and 2.84 Å and 4 Se at 2.89 to 3.00 Å", "Si1 and Si2": "6 Y at 2.80 to 2.89 Å [octahedron, angles 86 to 92°]", "Se1, Se2 and Se3": "6 Y at 2.89 to 3.02 Å", "Se4": "6 Y (2 at 2.89, 2 at 2.91 and 2 at 2.92 Å)"}, "shortest_distances_of_other_pairs_Å": {"Y–Y": 3.86}, "lowest_mixture_of_other_formulas": [{"formula": "Y3SiSe2", "space_group": "Immm", "share_of_atoms": 0.75, "formation_energy_eV_per_atom": -1.754, "structure_is_by_analogy": true}, {"formula": "Y5SiSe4", "space_group": "I4/m", "share_of_atoms": 0.25, "formation_energy_eV_per_atom": -1.879, "structure_is_from": "Alexandria"}], "energy_above_that_mixture_meV_per_atom": -3}, "notes_on_the_results": {"notes": ["Through its 5 Se, Y1 shares edges with 8 Y, and corners with 9 Y (Y–Se–Y 88 to 180°). Through its 4 Se, Y2 shares edges with 4 Y, and corners with 12 Y (Y–Se–Y 88 to 180°). Through its 4 Se, Y3 shares edges with 5 Y, and corners with 10 Y (Y–Se–Y 86 to 178°). That count leaves out Si.", "The relaxed crystal is itself among the listed phases, one built by analogy with a form of Sm₁₀Sb₃Se₇.", "No lower state came from starting with parallel spins."]}, "run_times": {"relaxation_and_ground_state": ["The learned potential PET-MAD, first guess at the structure, which DFT may not use (20 atoms): 17 s on 4 vCPUs (AMD EPYC).", "r²SCAN single point (20 atoms, 24 k-points, spin-polarised): 37 s on 4 vCPUs (AMD EPYC).", "r²SCAN single point, 4 runs (20 atoms): from 13 s (75 k-points, light settings) to 27 s (240 k-points) on 16 vCPUs, summing to 75 s.", "r²SCAN relaxation, 2 runs (20 atoms, 4 steps): 23 s (108 k-points) and 46 s (240 k-points) on 16 vCPUs (AMD EPYC).", "r²SCAN single point with band energies (20 atoms, 96 k-points, bands at 173 k-points): 40 s on 16 vCPUs (AMD EPYC).", "Together these used 53 vCPU-minutes."]}}